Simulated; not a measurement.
{"material": "amorphous Lu₀.₆Si₀.₄O₁.₇ on 4H-SiC", "family": "amorphous insulators on GaN and silicon carbide", "design": {"channel": "4H-SiC", "host": "Lu", "guest": "Si", "share": 0.4, "nitrogen": 0}, "what": "one periodic stack of amorphous Lu₀.₆Si₀.₄O₁.₇ and 4H-SiC(0001), with two interfaces", "formula": "Lu22C120H24O75Si135", "method": "Quenched from the melt with the learned potential PET-MAD, and partly relaxed in r²SCAN with the channel's inner planes held. The barriers use this stack's line-up, HSE06 edges for the channel, and dielectric-dependent PBE0 edges for the vibrating glass. The channel is two mirrored halves, whose backs are capped with hydrogen and face each other across a gap.", "check_against_measurements": {"summary": "Barriers for holes were compared with 18 photoemission values from three groups, mostly of simple oxides on GaN. A change of insulator within one group's values was 0.63 eV off, against 1.03 eV for predicting no change, but among the metal oxides alone it was hardly better than predicting no change. Barriers for electrons failed the same check (1.6 eV off, no better than no change), and oxynitrides, the interface's own dipole and the other properties are unchecked.", "properties": {"barrier for holes": {"bar": "missed, with an error in a change of 0.63 eV, where 0.5 was allowed and predicting no change gives 1.03", "least_change_taken_as_resolved": "0.65 eV"}}, "failed": {"barrier for electrons": "an error in a change of 1.63 eV, against a bar of 0.50 and 1.60 for predicting no change"}}, "known_limit": "Against 12 measured cases on GaN and SiC, ten of this method's conduction edges were within about 0.8 eV, as often high as low. MgO's was about 3 eV too low, and that of an oxide of Al and Ti 1.5 eV too high. So a change in the barrier for electrons between insulators was no better than predicting none.", "caveats": ["By our own rule, a cell is partly crystallised if its cations' strongest Bragg peak is over half a perfect crystal's. Glassy ones have 0.15 to 0.4 of it, and some lie between.", "The hybrid's gaps of these glasses can miss those of real films by about 2 eV either way. Silica's is 9.9 eV against a measured 8.9 (Afanas'ev and Stesmans, 2000), and MgO's barriers on GaN are 2.3 eV for holes and 0.1 for electrons, against a measured 1.2 and 2.8 (Supardan and colleagues, 2019)."], "quench_ps": 13.8, "partly_crystallised": false, "strongest_bragg_peak_of_the_cations": 0.273, "barriers_ev": {"electrons": 1.513, "holes": 2.151}, "r2scan_gap_at_one_k_point_ev": 1.892, "largest_force_left_ev_angstrom": 0.084, "structure_from_learned_potential": {"lattice_angstrom": [[9.228, 5.328, 0.0], [-9.228, 5.328, 0.0], [0.0, 0.0, 44.873]], "sites_fractional": [["Si", 0.005, 0.5015, 0.6135], ["Si", 0.1654, 0.8372, 0.6124], ["Si", 0.0035, 0.0076, 0.6104], ["Si", 0.173, 0.3382, 0.6087], ["Si", 0.3345, 0.6719, 0.6117], ["Si", 0.3328, 0.1726, 0.6094], ["Si", 0.4946, 0.4998, 0.6101], ["Si", 0.6671, 0.8358, 0.6023], ["Si", 0.501, 0.0096, 0.6105], ["Si", 0.6683, 0.3418, 0.6125], ["Si", 0.8391, 0.6732, 0.6122], ["Si", 0.8274, 0.1657, 0.6114], ["C", 0.1674, 0.6706, 0.5976], ["C", 0.332, 0.0038, 0.5972], ["C", 0.1679, 0.1704, 0.5951], ["C", 0.3353, 0.507, 0.5957], ["C", 0.5014, 0.8398, 0.5968], ["C", 0.5006, 0.3376, 0.5962], ["C", 0.6662, 0.6664, 0.5979], ["C", 0.8338, 0.003, 0.5962], ["C", 0.6676, 0.1737, 0.5968], ["C", 0.8381, 0.5054, 0.5983], ["C", 0.0007, 0.8387, 0.5971], ["C", 0.9996, 0.332, 0.5981], ["Si", 0.1659, 0.6669, 0.5554], ["Si", 0.3327, 0.0006, 0.5548], ["Si", 0.1671, 0.167, 0.5538], ["Si", 0.3332, 0.501, 0.5541], ["Si", 0.4994, 0.8344, 0.5539], ["Si", 0.5001, 0.3337, 0.5545], ["Si", 0.6666, 0.6655, 0.5541], ["Si", 0.834, 0.0012, 0.5537], ["Si", 0.667, 0.1688, 0.5548], ["Si", 0.835, 0.5011, 0.5557], ["Si", 0.0007, 0.8338, 0.555], ["Si", 0.9995, 0.3334, 0.5552], ["C", 0.1667, 0.5, 0.5407], ["C", 0.3333, 0.8333, 0.5407], ["C", 0.1667, 1.0, 0.5407], ["C", 0.3333, 0.3333, 0.5407], ["C", 0.5, 0.6667, 0.5407], ["C", 0.5, 0.1667, 0.5407], ["C", 0.6667, 0.5, 0.5407], ["C", 0.8333, 0.8333, 0.5407], ["C", 0.6667, 1.0, 0.5407], ["C", 0.8333, 0.3333, 0.5407], ["C", 0.0, 0.6667, 0.5407], ["C", 0.0, 0.1667, 0.5407], ["Si", 0.1667, 0.5, 0.4985], ["Si", 0.3333, 0.8333, 0.4985], ["Si", 0.1667, 1.0, 0.4985], ["Si", 0.3333, 0.3333, 0.4985], ["Si", 0.5, 0.6667, 0.4985], ["Si", 0.5, 0.1667, 0.4985], ["Si", 0.6667, 0.5, 0.4985], ["Si", 0.8333, 0.8333, 0.4985], ["Si", 0.6667, 1.0, 0.4985], ["Si", 0.8333, 0.3333, 0.4985], ["Si", 0.0, 0.6667, 0.4985], ["Si", 0.0, 0.1667, 0.4985], ["C", 0.1667, 0.6667, 0.4844], ["C", 0.3333, 0.0, 0.4844], ["C", 0.1667, 0.1667, 0.4844], ["C", 0.3333, 0.5, 0.4844], ["C", 0.5, 0.8333, 0.4844], ["C", 0.5, 0.3333, 0.4844], ["C", 0.6667, 0.6667, 0.4844], ["C", 0.8333, 0.0, 0.4844], ["C", 0.6667, 0.1667, 0.4844], ["C", 0.8333, 0.5, 0.4844], ["C", 0.0, 0.8333, 0.4844], ["C", 0.0, 0.3333, 0.4844], ["Si", 0.1667, 0.6667, 0.4424], ["Si", 0.3333, 0.0, 0.4424], ["Si", 0.1667, 0.1667, 0.4424], ["Si", 0.3333, 0.5, 0.4424], ["Si", 0.5, 0.8333, 0.4424], ["Si", 0.5, 0.3333, 0.4424], ["Si", 0.6667, 0.6667, 0.4424], ["Si", 0.8333, 0.0, 0.4424], ["Si", 0.6667, 0.1667, 0.4424], ["Si", 0.8333, 0.5, 0.4424], ["Si", 0.0, 0.8333, 0.4424], ["Si", 0.0, 0.3333, 0.4424], ["C", 1.0, 0.5, 0.4285], ["C", 0.1667, 0.8333, 0.4285], ["C", 0.0, 0.0, 0.4285], ["C", 0.1667, 0.3333, 0.4285], ["C", 0.3333, 0.6667, 0.4285], ["C", 0.3333, 0.1667, 0.4285], ["C", 0.5, 0.5, 0.4285], ["C", 0.6667, 0.8333, 0.4285], ["C", 0.5, 1.0, 0.4285], ["C", 0.6667, 0.3333, 0.4285], ["C", 0.8333, 0.6667, 0.4285], ["C", 0.8333, 0.1667, 0.4285], ["Si", 1.0, 0.5, 0.3863], ["Si", 0.1667, 0.8333, 0.3863], ["Si", 0.0, 0.0, 0.3863], ["Si", 0.1667, 0.3333, 0.3863], ["Si", 0.3333, 0.6667, 0.3863], ["Si", 0.3333, 0.1667, 0.3863], ["Si", 0.5, 0.5, 0.3863], ["Si", 0.6667, 0.8333, 0.3863], ["Si", 0.5, 1.0, 0.3863], ["Si", 0.6667, 0.3333, 0.3863], ["Si", 0.8333, 0.6667, 0.3863], ["Si", 0.8333, 0.1667, 0.3863], ["C", 0.1667, 0.6667, 0.3722], ["C", 0.3333, 0.0, 0.3722], ["C", 0.1667, 0.1667, 0.3722], ["C", 0.3333, 0.5, 0.3722], ["C", 0.5, 0.8333, 0.3722], ["C", 0.5, 0.3333, 0.3722], ["C", 0.6667, 0.6667, 0.3722], ["C", 0.8333, 0.0, 0.3722], ["C", 0.6667, 0.1667, 0.3722], ["C", 0.8333, 0.5, 0.3722], ["C", 0.0, 0.8333, 0.3722], ["C", 0.0, 0.3333, 0.3722], ["H", 0.1667, 0.6667, 0.3484], ["H", 0.3333, 0.0, 0.3484], ["H", 0.1667, 0.1667, 0.3484], ["H", 0.3333, 0.5, 0.3484], ["H", 0.5, 0.8333, 0.3484], ["H", 0.5, 0.3333, 0.3484], ["H", 0.6667, 0.6667, 0.3484], ["H", 0.8333, 0.0, 0.3484], ["H", 0.6667, 0.1667, 0.3484], ["H", 0.8333, 0.5, 0.3484], ["H", 0.0, 0.8333, 0.3484], ["H", 0.0, 0.3333, 0.3484], ["Si", 0.0008, 0.4984, 0.0004], ["Si", 0.1692, 0.8374, 0.0003], ["Si", 0.9952, 0.9968, 0.0026], ["Si", 0.1636, 0.3269, 0.0006], ["Si", 0.3331, 0.6698, 0.0006], ["Si", 0.3359, 0.1653, 1.0], ["Si", 0.4995, 0.501, 0.9989], ["Si", 0.67, 0.8346, 0.001], ["Si", 0.5019, 0.0039, 0.9997], ["Si", 0.6667, 0.335, 0.9976], ["Si", 0.8363, 0.6673, 0.9988], ["Si", 0.8346, 0.1624, 0.9994], ["C", 0.166, 0.6673, 0.0142], ["C", 0.3362, 0.0011, 0.0146], ["C", 0.167, 0.1631, 0.0143], ["C", 0.3314, 0.4992, 0.0132], ["C", 0.5022, 0.8353, 0.0136], ["C", 0.5012, 0.3347, 0.0131], ["C", 0.6682, 0.6664, 0.0131], ["C", 0.8316, 0.9998, 0.0157], ["C", 0.6703, 0.1699, 0.0125], ["C", 0.8331, 0.4995, 0.0131], ["C", 0.9994, 0.8321, 0.0144], ["C", 0.9985, 0.3302, 0.0137], ["Si", 0.1664, 0.6668, 0.0562], ["Si", 0.3339, 0.0003, 0.0563], ["Si", 0.1672, 0.1661, 0.0564], ["Si", 0.333, 0.4998, 0.0558], ["Si", 0.5004, 0.8339, 0.0561], ["Si", 0.5006, 0.3337, 0.0556], ["Si", 0.6671, 0.6664, 0.0558], ["Si", 0.8327, 0.0002, 0.057], ["Si", 0.6676, 0.1677, 0.0555], ["Si", 0.8328, 0.4998, 0.0557], ["Si", 0.9996, 0.8326, 0.0563], ["Si", 0.9993, 0.3325, 0.0561], ["C", 0.1667, 0.5, 0.07], ["C", 0.3333, 0.8333, 0.07], ["C", 0.1667, 1.0, 0.07], ["C", 0.3333, 0.3333, 0.07], ["C", 0.5, 0.6667, 0.07], ["C", 0.5, 0.1667, 0.07], ["C", 0.6667, 0.5, 0.07], ["C", 0.8333, 0.8333, 0.07], ["C", 0.6667, 1.0, 0.07], ["C", 0.8333, 0.3333, 0.07], ["C", 0.0, 0.6667, 0.07], ["C", 0.0, 0.1667, 0.07], ["Si", 0.1667, 0.5, 0.1122], ["Si", 0.3333, 0.8333, 0.1122], ["Si", 0.1667, 1.0, 0.1122], ["Si", 0.3333, 0.3333, 0.1122], ["Si", 0.5, 0.6667, 0.1122], ["Si", 0.5, 0.1667, 0.1122], ["Si", 0.6667, 0.5, 0.1122], ["Si", 0.8333, 0.8333, 0.1122], ["Si", 0.6667, 1.0, 0.1122], ["Si", 0.8333, 0.3333, 0.1122], ["Si", 0.0, 0.6667, 0.1122], ["Si", 0.0, 0.1667, 0.1122], ["C", 0.1667, 0.6667, 0.1263], ["C", 0.3333, 0.0, 0.1263], ["C", 0.1667, 0.1667, 0.1263], ["C", 0.3333, 0.5, 0.1263], ["C", 0.5, 0.8333, 0.1263], ["C", 0.5, 0.3333, 0.1263], ["C", 0.6667, 0.6667, 0.1263], ["C", 0.8333, 0.0, 0.1263], ["C", 0.6667, 0.1667, 0.1263], ["C", 0.8333, 0.5, 0.1263], ["C", 0.0, 0.8333, 0.1263], ["C", 0.0, 0.3333, 0.1263], ["Si", 0.1667, 0.6667, 0.1683], ["Si", 0.3333, 0.0, 0.1683], ["Si", 0.1667, 0.1667, 0.1683], ["Si", 0.3333, 0.5, 0.1683], ["Si", 0.5, 0.8333, 0.1683], ["Si", 0.5, 0.3333, 0.1683], ["Si", 0.6667, 0.6667, 0.1683], ["Si", 0.8333, 0.0, 0.1683], ["Si", 0.6667, 0.1667, 0.1683], ["Si", 0.8333, 0.5, 0.1683], ["Si", 0.0, 0.8333, 0.1683], ["Si", 0.0, 0.3333, 0.1683], ["C", 1.0, 0.5, 0.1822], ["C", 0.1667, 0.8333, 0.1822], ["C", 0.0, 0.0, 0.1822], ["C", 0.1667, 0.3333, 0.1822], ["C", 0.3333, 0.6667, 0.1822], ["C", 0.3333, 0.1667, 0.1822], ["C", 0.5, 0.5, 0.1822], ["C", 0.6667, 0.8333, 0.1822], ["C", 0.5, 1.0, 0.1822], ["C", 0.6667, 0.3333, 0.1822], ["C", 0.8333, 0.6667, 0.1822], ["C", 0.8333, 0.1667, 0.1822], ["Si", 1.0, 0.5, 0.2244], ["Si", 0.1667, 0.8333, 0.2244], ["Si", 0.0, 0.0, 0.2244], ["Si", 0.1667, 0.3333, 0.2244], ["Si", 0.3333, 0.6667, 0.2244], ["Si", 0.3333, 0.1667, 0.2244], ["Si", 0.5, 0.5, 0.2244], ["Si", 0.6667, 0.8333, 0.2244], ["Si", 0.5, 1.0, 0.2244], ["Si", 0.6667, 0.3333, 0.2244], ["Si", 0.8333, 0.6667, 0.2244], ["Si", 0.8333, 0.1667, 0.2244], ["C", 0.1667, 0.6667, 0.2385], ["C", 0.3333, 0.0, 0.2385], ["C", 0.1667, 0.1667, 0.2385], ["C", 0.3333, 0.5, 0.2385], ["C", 0.5, 0.8333, 0.2385], ["C", 0.5, 0.3333, 0.2385], ["C", 0.6667, 0.6667, 0.2385], ["C", 0.8333, 0.0, 0.2385], ["C", 0.6667, 0.1667, 0.2385], ["C", 0.8333, 0.5, 0.2385], ["C", 0.0, 0.8333, 0.2385], ["C", 0.0, 0.3333, 0.2385], ["H", 0.1667, 0.6667, 0.2623], ["H", 0.3333, 0.0, 0.2623], ["H", 0.1667, 0.1667, 0.2623], ["H", 0.3333, 0.5, 0.2623], ["H", 0.5, 0.8333, 0.2623], ["H", 0.5, 0.3333, 0.2623], ["H", 0.6667, 0.6667, 0.2623], ["H", 0.8333, 0.0, 0.2623], ["H", 0.6667, 0.1667, 0.2623], ["H", 0.8333, 0.5, 0.2623], ["H", 0.0, 0.8333, 0.2623], ["H", 0.0, 0.3333, 0.2623], ["O", 0.2822, 0.6376, 0.7169], ["Lu", 0.8846, 0.3284, 0.9286], ["O", 0.4569, 0.6587, 0.9091], ["O", 0.2152, 0.0502, 0.7031], ["O", 0.3694, 0.8764, 0.7529], ["Si", 0.5541, 0.6799, 0.8797], ["O", 0.9363, 0.6559, 0.7625], ["O", 0.1676, 0.8441, 0.9646], ["O", 0.0075, 0.0299, 0.6458], ["Si", 0.2496, 0.9294, 0.8883], ["O", 0.6449, 0.4928, 0.761], ["O", 0.9937, 0.0759, 0.7051], ["Si", 0.3441, 0.3383, 0.6657], ["O", 0.3887, 0.8968, 0.6951], ["Lu", 0.3556, 0.307, 0.8722], ["O", 0.4716, 0.5397, 0.8575], ["O", 0.737, 0.8178, 0.7514], ["Lu", 0.493, 0.1608, 0.9279], ["Lu", 0.6616, 0.5185, 0.9308], ["O", 0.5629, 0.3566, 0.8963], ["O", 0.5576, 0.6047, 0.71], ["O", 0.7433, 0.8652, 0.6848], ["Si", 0.6958, 0.8425, 0.7842], ["O", 0.1678, 0.3184, 0.8634], ["Lu", 0.1844, 0.6748, 0.677], ["O", 0.7083, 0.9623, 0.9165], ["O", 0.5512, 0.856, 0.7888], ["Si", 0.83, 0.9882, 0.9436], ["O", 0.9244, 0.3091, 0.7094], ["O", 0.4426, 0.2386, 0.7588], ["O", 0.7032, 0.6848, 0.8928], ["O", 0.6219, 0.1654, 0.8483], ["Lu", 0.7947, 0.6139, 0.7995], ["O", 0.1594, 0.5544, 0.8533], ["Lu", 0.1112, 0.6997, 0.8338], ["O", 0.0541, 0.7279, 0.706], ["O", 0.1525, 0.3074, 0.9645], ["Si", 0.4117, 0.8811, 0.7872], ["O", 0.4625, 0.3351, 0.6918], ["O", 0.6854, 0.1915, 0.9067], ["O", 0.2313, 0.3118, 0.695], ["Lu", 0.6741, 0.5219, 0.6785], ["O", 0.812, 0.141, 0.6475], ["Lu", 0.9093, 0.8553, 0.8805], ["O", 0.5773, 0.8181, 0.8603], ["Si", 0.1594, 0.1556, 0.716], ["O", 0.6629, 0.3371, 0.9605], ["Si", 0.6812, 0.7735, 0.7163], ["Si", 0.0928, 0.408, 0.8735], ["Lu", 0.4934, 0.8492, 0.9343], ["O", 0.2927, 0.7406, 0.8052], ["O", 0.5004, 0.509, 0.9624], ["O", 0.9375, 0.8288, 0.8292], ["Si", 0.9141, 0.6469, 0.7272], ["O", 0.8525, 0.5047, 0.9115], ["O", 0.9499, 0.011, 0.9159], ["Lu", 0.9914, 0.8819, 0.6803], ["O", 0.9706, 0.9942, 0.9664], ["O", 0.2789, 0.0909, 0.8975], ["Lu", 0.6307, 0.9857, 0.6797], ["O", 0.002, 0.4933, 0.9639], ["O", 0.8344, 0.9814, 0.7978], ["O", 0.5028, 0.0202, 0.6462], ["O", 0.5078, 0.0149, 0.9634], ["O", 0.111, 0.4567, 0.9096], ["Lu", 0.2841, 0.2374, 0.7924], ["Lu", 0.0044, 0.2406, 0.6747], ["O", 0.2021, 0.3421, 0.6449], ["O", 0.3385, 0.6809, 0.9641], ["O", 0.9123, 0.3065, 0.8741], ["O", 0.0237, 0.494, 0.6493], ["O", 0.8352, 0.6854, 0.6484], ["O", 0.3663, 0.4636, 0.7864], ["O", 0.4084, 0.2232, 0.8315], ["Lu", 0.0281, 0.6756, 0.9372], ["O", 0.1036, 0.107, 0.8151], ["Lu", 0.4222, 0.1107, 0.6827], ["O", 0.4519, 0.0354, 0.8011], ["Lu", 0.7538, 0.3856, 0.8708], ["O", 0.2016, 0.2253, 0.7482], ["O", 0.8413, 0.1426, 0.9613], ["Lu", 0.4217, 0.6278, 0.8186], ["O", 0.6493, 0.699, 0.8043], ["Si", 0.6124, 0.329, 0.7667], ["O", 0.3481, 0.6855, 0.647], ["O", 0.8882, 0.0135, 0.8551], ["Lu", 0.166, 0.1374, 0.9361], ["Lu", 0.4253, 0.4352, 0.7398], ["O", 0.3315, 0.1925, 0.6465], ["O", 0.81, 0.4788, 0.7109], ["Lu", 0.2939, 0.491, 0.9372], ["Si", 0.5262, 0.1774, 0.8223], ["O", 0.6889, 0.8532, 0.9639], ["O", 0.479, 0.485, 0.6473], ["O", 0.6598, 0.355, 0.6479], ["O", 0.1576, 0.8409, 0.6487], ["O", 0.6429, 0.321, 0.8024], ["O", 0.8231, 0.7206, 0.7121], ["O", 0.3394, 0.1597, 0.9635], ["O", 0.5658, 0.8483, 0.7211], ["O", 0.3095, 0.3313, 0.9161], ["Si", 0.3946, 0.803, 0.7234], ["Si", 0.7804, 0.3099, 0.717], ["O", 0.7226, 0.2859, 0.7513], ["O", 0.844, 0.6646, 0.9617], ["O", 0.6432, 0.181, 0.699], ["O", 0.8745, 0.5528, 0.8373], ["Si", 0.946, 0.9869, 0.8233], ["Lu", 0.7226, 0.0577, 0.8728], ["O", 0.3755, 0.923, 0.9078], ["O", 0.2473, 0.8971, 0.8538], ["O", 0.0789, 0.8174, 0.899]]}, "structure_after_r2scan": {"lattice_angstrom": [[9.228, 5.328, 0.0], [-9.228, 5.328, 0.0], [0.0, 0.0, 44.873]], "sites_fractional": [["Si", 0.0021, 0.4982, 0.6133], ["Si", 0.1632, 0.8346, 0.6125], ["Si", 0.0014, 0.0049, 0.6106], ["Si", 0.1705, 0.3358, 0.6088], ["Si", 0.3338, 0.67, 0.6119], ["Si", 0.3306, 0.1698, 0.609], ["Si", 0.4919, 0.4964, 0.6103], ["Si", 0.6656, 0.8338, 0.6029], ["Si", 0.4985, 0.0072, 0.6103], ["Si", 0.6661, 0.3386, 0.6124], ["Si", 0.8363, 0.6699, 0.6123], ["Si", 0.8239, 0.1616, 0.6113], ["C", 0.1661, 0.6684, 0.5977], ["C", 0.3297, 0.0013, 0.5971], ["C", 0.1658, 0.1683, 0.5951], ["C", 0.3332, 0.5045, 0.5958], ["C", 0.5001, 0.8378, 0.5968], ["C", 0.4988, 0.3351, 0.5962], ["C", 0.6637, 0.6641, 0.598], ["C", 0.8323, 0.0004, 0.596], ["C", 0.6655, 0.1713, 0.5967], ["C", 0.8358, 0.5028, 0.5982], ["C", 0.9986, 0.8361, 0.5972], ["C", 0.9971, 0.3291, 0.5981], ["Si", 0.1658, 0.6665, 0.5556], ["Si", 0.3323, 0.0003, 0.5549], ["Si", 0.1666, 0.1665, 0.554], ["Si", 0.3329, 0.5005, 0.5544], ["Si", 0.4995, 0.8342, 0.5539], ["Si", 0.4997, 0.3333, 0.5546], ["Si", 0.6661, 0.6652, 0.5542], ["Si", 0.8337, 0.0006, 0.5537], ["Si", 0.6668, 0.1685, 0.5549], ["Si", 0.8348, 0.5007, 0.5557], ["Si", 0.0003, 0.8333, 0.5552], ["Si", 0.999, 0.3327, 0.5553], ["C", 0.1667, 0.5, 0.5407], ["C", 0.3333, 0.8333, 0.5407], ["C", 0.1667, 1.0, 0.5407], ["C", 0.3333, 0.3333, 0.5407], ["C", 0.5, 0.6667, 0.5407], ["C", 0.5, 0.1667, 0.5407], ["C", 0.6667, 0.5, 0.5407], ["C", 0.8333, 0.8333, 0.5407], ["C", 0.6667, 1.0, 0.5407], ["C", 0.8333, 0.3333, 0.5407], ["C", 0.0, 0.6667, 0.5407], ["C", 0.0, 0.1667, 0.5407], ["Si", 0.1667, 0.5, 0.4985], ["Si", 0.3333, 0.8333, 0.4985], ["Si", 0.1667, 1.0, 0.4985], ["Si", 0.3333, 0.3333, 0.4985], ["Si", 0.5, 0.6667, 0.4985], ["Si", 0.5, 0.1667, 0.4985], ["Si", 0.6667, 0.5, 0.4985], ["Si", 0.8333, 0.8333, 0.4985], ["Si", 0.6667, 1.0, 0.4985], ["Si", 0.8333, 0.3333, 0.4985], ["Si", 0.0, 0.6667, 0.4985], ["Si", 0.0, 0.1667, 0.4985], ["C", 0.1667, 0.6667, 0.4844], ["C", 0.3333, 0.0, 0.4844], ["C", 0.1667, 0.1667, 0.4844], ["C", 0.3333, 0.5, 0.4844], ["C", 0.5, 0.8333, 0.4844], ["C", 0.5, 0.3333, 0.4844], ["C", 0.6667, 0.6667, 0.4844], ["C", 0.8333, 0.0, 0.4844], ["C", 0.6667, 0.1667, 0.4844], ["C", 0.8333, 0.5, 0.4844], ["C", 0.0, 0.8333, 0.4844], ["C", 0.0, 0.3333, 0.4844], ["Si", 0.1667, 0.6667, 0.4424], ["Si", 0.3333, 0.0, 0.4424], ["Si", 0.1667, 0.1667, 0.4424], ["Si", 0.3333, 0.5, 0.4424], ["Si", 0.5, 0.8333, 0.4424], ["Si", 0.5, 0.3333, 0.4424], ["Si", 0.6667, 0.6667, 0.4424], ["Si", 0.8333, 0.0, 0.4424], ["Si", 0.6667, 0.1667, 0.4424], ["Si", 0.8333, 0.5, 0.4424], ["Si", 0.0, 0.8333, 0.4424], ["Si", 0.0, 0.3333, 0.4424], ["C", 1.0, 0.5, 0.4285], ["C", 0.1667, 0.8333, 0.4285], ["C", 0.0, 0.0, 0.4285], ["C", 0.1667, 0.3333, 0.4285], ["C", 0.3333, 0.6667, 0.4285], ["C", 0.3333, 0.1667, 0.4285], ["C", 0.5, 0.5, 0.4285], ["C", 0.6667, 0.8333, 0.4285], ["C", 0.5, 1.0, 0.4285], ["C", 0.6667, 0.3333, 0.4285], ["C", 0.8333, 0.6667, 0.4285], ["C", 0.8333, 0.1667, 0.4285], ["Si", 1.0, 0.5, 0.3863], ["Si", 0.1667, 0.8333, 0.3863], ["Si", 0.0, 0.0, 0.3863], ["Si", 0.1667, 0.3333, 0.3863], ["Si", 0.3333, 0.6667, 0.3863], ["Si", 0.3333, 0.1667, 0.3863], ["Si", 0.5, 0.5, 0.3863], ["Si", 0.6667, 0.8333, 0.3863], ["Si", 0.5, 1.0, 0.3863], ["Si", 0.6667, 0.3333, 0.3863], ["Si", 0.8333, 0.6667, 0.3863], ["Si", 0.8333, 0.1667, 0.3863], ["C", 0.1667, 0.6667, 0.3722], ["C", 0.3333, 0.0, 0.3722], ["C", 0.1667, 0.1667, 0.3722], ["C", 0.3333, 0.5, 0.3722], ["C", 0.5, 0.8333, 0.3722], ["C", 0.5, 0.3333, 0.3722], ["C", 0.6667, 0.6667, 0.3722], ["C", 0.8333, 0.0, 0.3722], ["C", 0.6667, 0.1667, 0.3722], ["C", 0.8333, 0.5, 0.3722], ["C", 0.0, 0.8333, 0.3722], ["C", 0.0, 0.3333, 0.3722], ["H", 0.1667, 0.6667, 0.3484], ["H", 0.3333, 0.0, 0.3484], ["H", 0.1667, 0.1667, 0.3484], ["H", 0.3333, 0.5, 0.3484], ["H", 0.5, 0.8333, 0.3484], ["H", 0.5, 0.3333, 0.3484], ["H", 0.6667, 0.6667, 0.3484], ["H", 0.8333, 0.0, 0.3484], ["H", 0.6667, 0.1667, 0.3484], ["H", 0.8333, 0.5, 0.3484], ["H", 0.0, 0.8333, 0.3484], ["H", 0.0, 0.3333, 0.3484], ["Si", 0.0014, 0.4964, 0.0003], ["Si", 0.1692, 0.8357, 0.0004], ["Si", 0.9959, 0.9954, 0.0029], ["Si", 0.1642, 0.325, 0.0006], ["Si", 0.3332, 0.6669, 0.0005], ["Si", 0.3364, 0.1631, 0.0002], ["Si", 0.4996, 0.499, 0.9991], ["Si", 0.6706, 0.8327, 0.0013], ["Si", 0.502, 0.0011, 0.9999], ["Si", 0.6662, 0.3324, 0.9978], ["Si", 0.8352, 0.6652, 0.9992], ["Si", 0.835, 0.1604, 0.9996], ["C", 0.1665, 0.6656, 0.014], ["C", 0.3363, 0.9989, 0.0147], ["C", 0.1676, 0.1616, 0.0145], ["C", 0.3318, 0.4973, 0.0134], ["C", 0.5023, 0.8331, 0.0136], ["C", 0.5013, 0.333, 0.0133], ["C", 0.6679, 0.6646, 0.0134], ["C", 0.8321, 0.9983, 0.0159], ["C", 0.6704, 0.1677, 0.0126], ["C", 0.8335, 0.4976, 0.013], ["C", 0.9994, 0.8305, 0.0145], ["C", 0.9991, 0.3287, 0.0137], ["Si", 0.1665, 0.6665, 0.056], ["Si", 0.3339, 0.9998, 0.0562], ["Si", 0.1673, 0.1658, 0.0563], ["Si", 0.3329, 0.4993, 0.0557], ["Si", 0.5003, 0.8334, 0.056], ["Si", 0.5005, 0.3334, 0.0556], ["Si", 0.667, 0.666, 0.0558], ["Si", 0.8327, 1.0, 0.057], ["Si", 0.6677, 0.1674, 0.0554], ["Si", 0.8329, 0.4994, 0.0555], ["Si", 0.9996, 0.8323, 0.0563], ["Si", 0.9993, 0.3323, 0.056], ["C", 0.1667, 0.5, 0.07], ["C", 0.3333, 0.8333, 0.07], ["C", 0.1667, 1.0, 0.07], ["C", 0.3333, 0.3333, 0.07], ["C", 0.5, 0.6667, 0.07], ["C", 0.5, 0.1667, 0.07], ["C", 0.6667, 0.5, 0.07], ["C", 0.8333, 0.8333, 0.07], ["C", 0.6667, 1.0, 0.07], ["C", 0.8333, 0.3333, 0.07], ["C", 0.0, 0.6667, 0.07], ["C", 0.0, 0.1667, 0.07], ["Si", 0.1667, 0.5, 0.1122], ["Si", 0.3333, 0.8333, 0.1122], ["Si", 0.1667, 1.0, 0.1122], ["Si", 0.3333, 0.3333, 0.1122], ["Si", 0.5, 0.6667, 0.1122], ["Si", 0.5, 0.1667, 0.1122], ["Si", 0.6667, 0.5, 0.1122], ["Si", 0.8333, 0.8333, 0.1122], ["Si", 0.6667, 1.0, 0.1122], ["Si", 0.8333, 0.3333, 0.1122], ["Si", 0.0, 0.6667, 0.1122], ["Si", 0.0, 0.1667, 0.1122], ["C", 0.1667, 0.6667, 0.1263], ["C", 0.3333, 0.0, 0.1263], ["C", 0.1667, 0.1667, 0.1263], ["C", 0.3333, 0.5, 0.1263], ["C", 0.5, 0.8333, 0.1263], ["C", 0.5, 0.3333, 0.1263], ["C", 0.6667, 0.6667, 0.1263], ["C", 0.8333, 0.0, 0.1263], ["C", 0.6667, 0.1667, 0.1263], ["C", 0.8333, 0.5, 0.1263], ["C", 0.0, 0.8333, 0.1263], ["C", 0.0, 0.3333, 0.1263], ["Si", 0.1667, 0.6667, 0.1683], ["Si", 0.3333, 0.0, 0.1683], ["Si", 0.1667, 0.1667, 0.1683], ["Si", 0.3333, 0.5, 0.1683], ["Si", 0.5, 0.8333, 0.1683], ["Si", 0.5, 0.3333, 0.1683], ["Si", 0.6667, 0.6667, 0.1683], ["Si", 0.8333, 0.0, 0.1683], ["Si", 0.6667, 0.1667, 0.1683], ["Si", 0.8333, 0.5, 0.1683], ["Si", 0.0, 0.8333, 0.1683], ["Si", 0.0, 0.3333, 0.1683], ["C", 1.0, 0.5, 0.1822], ["C", 0.1667, 0.8333, 0.1822], ["C", 0.0, 0.0, 0.1822], ["C", 0.1667, 0.3333, 0.1822], ["C", 0.3333, 0.6667, 0.1822], ["C", 0.3333, 0.1667, 0.1822], ["C", 0.5, 0.5, 0.1822], ["C", 0.6667, 0.8333, 0.1822], ["C", 0.5, 1.0, 0.1822], ["C", 0.6667, 0.3333, 0.1822], ["C", 0.8333, 0.6667, 0.1822], ["C", 0.8333, 0.1667, 0.1822], ["Si", 1.0, 0.5, 0.2244], ["Si", 0.1667, 0.8333, 0.2244], ["Si", 0.0, 0.0, 0.2244], ["Si", 0.1667, 0.3333, 0.2244], ["Si", 0.3333, 0.6667, 0.2244], ["Si", 0.3333, 0.1667, 0.2244], ["Si", 0.5, 0.5, 0.2244], ["Si", 0.6667, 0.8333, 0.2244], ["Si", 0.5, 1.0, 0.2244], ["Si", 0.6667, 0.3333, 0.2244], ["Si", 0.8333, 0.6667, 0.2244], ["Si", 0.8333, 0.1667, 0.2244], ["C", 0.1667, 0.6667, 0.2385], ["C", 0.3333, 0.0, 0.2385], ["C", 0.1667, 0.1667, 0.2385], ["C", 0.3333, 0.5, 0.2385], ["C", 0.5, 0.8333, 0.2385], ["C", 0.5, 0.3333, 0.2385], ["C", 0.6667, 0.6667, 0.2385], ["C", 0.8333, 0.0, 0.2385], ["C", 0.6667, 0.1667, 0.2385], ["C", 0.8333, 0.5, 0.2385], ["C", 0.0, 0.8333, 0.2385], ["C", 0.0, 0.3333, 0.2385], ["H", 0.1667, 0.6667, 0.2623], ["H", 0.3333, 0.0, 0.2623], ["H", 0.1667, 0.1667, 0.2623], ["H", 0.3333, 0.5, 0.2623], ["H", 0.5, 0.8333, 0.2623], ["H", 0.5, 0.3333, 0.2623], ["H", 0.6667, 0.6667, 0.2623], ["H", 0.8333, 0.0, 0.2623], ["H", 0.6667, 0.1667, 0.2623], ["H", 0.8333, 0.5, 0.2623], ["H", 0.0, 0.8333, 0.2623], ["H", 0.0, 0.3333, 0.2623], ["O", 0.2691, 0.6265, 0.7161], ["Lu", 0.8882, 0.3239, 0.9284], ["O", 0.4564, 0.653, 0.9089], ["O", 0.2041, 0.0345, 0.7024], ["O", 0.3558, 0.8621, 0.7527], ["Si", 0.5525, 0.6719, 0.8793], ["O", 0.9254, 0.6406, 0.7623], ["O", 0.1662, 0.8414, 0.9646], ["O", 0.0022, 0.0238, 0.6461], ["Si", 0.2508, 0.9189, 0.8884], ["O", 0.6347, 0.4685, 0.762], ["O", 0.9832, 0.0619, 0.7058], ["Si", 0.3374, 0.3299, 0.6656], ["O", 0.3801, 0.8869, 0.695], ["Lu", 0.3592, 0.2969, 0.8722], ["O", 0.4668, 0.529, 0.8579], ["O", 0.7237, 0.8017, 0.7519], ["Lu", 0.4944, 0.1525, 0.9283], ["Lu", 0.6576, 0.5101, 0.9308], ["O", 0.5632, 0.3472, 0.8964], ["O", 0.5456, 0.5893, 0.7111], ["O", 0.7331, 0.8505, 0.6851], ["Si", 0.6733, 0.8137, 0.7848], ["O", 0.1642, 0.2936, 0.8621], ["Lu", 0.1773, 0.6679, 0.6762], ["O", 0.7107, 0.9585, 0.9169], ["O", 0.5197, 0.8114, 0.7878], ["Si", 0.8317, 0.9841, 0.9439], ["O", 0.9133, 0.294, 0.7085], ["O", 0.4348, 0.2128, 0.7597], ["O", 0.7005, 0.6754, 0.893], ["O", 0.6113, 0.1484, 0.8498], ["Lu", 0.7862, 0.5962, 0.7998], ["O", 0.1651, 0.5337, 0.8518], ["Lu", 0.1053, 0.6797, 0.8359], ["O", 0.04, 0.711, 0.7053], ["O", 0.1548, 0.3043, 0.9645], ["Si", 0.3934, 0.8561, 0.7868], ["O", 0.4543, 0.324, 0.6918], ["O", 0.6885, 0.1865, 0.9072], ["O", 0.2201, 0.2944, 0.6944], ["Lu", 0.666, 0.5124, 0.6783], ["O", 0.8039, 0.1306, 0.6473], ["Lu", 0.9073, 0.8451, 0.8805], ["O", 0.5796, 0.8123, 0.8606], ["Si", 0.1504, 0.1406, 0.7156], ["O", 0.6608, 0.3329, 0.9607], ["Si", 0.6692, 0.7588, 0.7166], ["Si", 0.0911, 0.3858, 0.8722], ["Lu", 0.4958, 0.8422, 0.9348], ["O", 0.269, 0.7175, 0.8043], ["O", 0.5004, 0.5063, 0.9627], ["O", 0.915, 0.8078, 0.8296], ["Si", 0.9019, 0.6306, 0.7271], ["O", 0.8526, 0.4979, 0.9115], ["O", 0.9501, 0.0003, 0.9163], ["Lu", 0.9797, 0.8687, 0.6801], ["O", 0.9723, 0.993, 0.9668], ["O", 0.2785, 0.0797, 0.8979], ["Lu", 0.6183, 0.9703, 0.6789], ["O", 0.0036, 0.4909, 0.9636], ["O", 0.7985, 0.956, 0.8007], ["O", 0.496, 0.0133, 0.646], ["O", 0.5081, 0.0089, 0.9636], ["O", 0.1101, 0.4339, 0.9082], ["Lu", 0.271, 0.2093, 0.7922], ["Lu", 0.9964, 0.2258, 0.6743], ["O", 0.1977, 0.3384, 0.6451], ["O", 0.3388, 0.674, 0.964], ["O", 0.9109, 0.2933, 0.8724], ["O", 0.0186, 0.4886, 0.649], ["O", 0.8294, 0.6785, 0.6484], ["O", 0.3515, 0.4355, 0.7873], ["O", 0.3954, 0.1974, 0.8316], ["Lu", 0.0209, 0.6721, 0.9382], ["O", 0.0773, 0.0753, 0.8097], ["Lu", 0.4119, 0.0984, 0.6819], ["O", 0.4478, 0.0105, 0.8022], ["Lu", 0.7505, 0.3717, 0.8707], ["O", 0.1997, 0.2117, 0.7475], ["O", 0.8433, 0.1399, 0.9615], ["Lu", 0.3964, 0.5976, 0.8183], ["O", 0.6308, 0.6693, 0.804], ["Si", 0.6044, 0.305, 0.7674], ["O", 0.3494, 0.6845, 0.6472], ["O", 0.89, 0.0064, 0.8556], ["Lu", 0.1676, 0.1316, 0.9362], ["Lu", 0.4219, 0.4156, 0.7408], ["O", 0.3258, 0.186, 0.6461], ["O", 0.7947, 0.4614, 0.7115], ["Lu", 0.2947, 0.4843, 0.9366], ["Si", 0.5162, 0.1539, 0.8229], ["O", 0.6906, 0.8501, 0.9643], ["O", 0.4739, 0.4781, 0.6476], ["O", 0.6571, 0.3494, 0.6479], ["O", 0.1538, 0.8363, 0.6488], ["O", 0.6342, 0.297, 0.8032], ["O", 0.8113, 0.7059, 0.7124], ["O", 0.3399, 0.1555, 0.9639], ["O", 0.5543, 0.8344, 0.721], ["O", 0.3152, 0.3253, 0.9161], ["Si", 0.3833, 0.7907, 0.7231], ["Si", 0.7694, 0.2935, 0.7169], ["O", 0.7173, 0.2664, 0.7517], ["O", 0.8392, 0.6606, 0.962], ["O", 0.6314, 0.1655, 0.699], ["O", 0.8715, 0.5367, 0.8374], ["Si", 0.925, 0.9655, 0.8227], ["Lu", 0.7207, 0.0472, 0.8727], ["O", 0.3764, 0.9136, 0.9082], ["O", 0.2494, 0.883, 0.8541], ["O", 0.0791, 0.8056, 0.8984]]}, "definitions": "The barrier for holes is the channel's valence edge less the insulator's, and that for electrons is the insulator's conduction edge less the channel's. By our own rule, the glass's valence edge passes over one filled level for every 20 anions, which in oxides usually puts it 0.2 to 0.7 eV under the highest, and with nitrogen can put it further. Its conduction edge passes over up to as many empty levels that are spread over fewer than ten atoms.", "run_times": ["r²SCAN and HSE06 on the channel's crystal (8 atoms): 8 s on 16 vCPUs (Intel Xeon).", "melt, quench and vibrations of the glass with PET-MAD, 6 runs (108 atoms): 1,813 to 1,977 s each on 4 vCPUs (AMD EPYC, Intel Xeon).", "r²SCAN relaxation of the glass in the DFT code, 6 runs (108 atoms): 291 to 791 s each on 16 vCPUs (AMD EPYC).", "levels of the glass in the DFT code, once with HSE06 and twice with dielectric-dependent PBE0, 6 runs (108 atoms): 370 to 721 s each on 16 vCPUs (AMD EPYC, Intel Xeon).", "melt and quench of the insulator on the channel with PET-MAD, 10 runs (280 atoms): 692 to 1,632 s each on 16 vCPUs (AMD EPYC, Intel Xeon).", "r²SCAN relaxation of the stack in the DFT code, 10 runs (376 atoms): 277 to 539 s each on 16 vCPUs (AMD EPYC, Intel Xeon)."]}